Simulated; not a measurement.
{"formula": "Cu2Mg(PO4)2", "space_group": "P1", "property": "lattice thermal conductivity", "of": {"temperature_K": 300}, "method": {"name": "the phonons' Boltzmann equation with three-phonon, four-phonon and isotope scattering but none by spins, and wave-like tunnelling between branches, on forces from r²SCAN", "program": "The DFT code, phono3py 4.13 and FourPhonon 1.3, with our own scripts for the force constants", "known_error": "In our test of r²SCAN near 300 K on 44 crystals that are bonded in three dimensions, it lay typically 13% above single crystals' measured values and 50% above polycrystals', and one in ten was off by a factor of 2. None of those was a metal or a magnet, or held hydrogen."}, "notes": ["The crystal is taken as perfectly ordered, and any mixing of its elements on one kind of site, as in a solid solution, would usually lower the conductivity, and greatly if their masses differ widely.", "The conductivity is a mean over directions, for the perfect lattice as it is at 0 K, whether or not that survives to this temperature.", "The force constants were fitted to the forces in 142 randomly displaced supercells, with Born charges found by perturbation theory with PBEsol+U, on the crystal as relaxed in that, with a U of 7 eV on Cu.", "The forces are those of the antiferromagnetic state that was calculated, at 0 K. Heat that the spins carry is left out, and so is their scattering of phonons. That scattering would lower the lattice's part, above all where the spins are disordered. In our test at 300 K, MnF₂, MnO and MnTe, and NiO and Fe₂O₃ with a U, came out at 0.7 to 1.4 times their measured conductivities, but Cr₂O₃ at 3.4 times.", "The strongest bonds set the cubic forces' share, which says little of a loosely held atom.", "The carriers' medians are weighted by the heat that each mode carries, and that of the free path needn't be the product of the other two. These medians follow whichever modes still carry the heat, so more scattering can raise them.", "Branches are counted from the lowest at each wavevector.", "The phonons' mesh has 693 wavevectors, and a listed mode's share of the heat is that of all its equivalent wavevectors together. The modes nearest Γ also stand for the longer waves that the mesh misses, so their shares, and those of the lowest frequencies, depend on the mesh.", "Tunnelling between branches is in the conductivity, and is left out of the shares of the heat and of the medians.", "An element's sites are numbered in the order in which the structure lists them.", "The heat capacity and the diffusivity too are the vibrations' alone.", "Wavevectors q are in the reciprocal axes of the conventional cell.", "The remaining notes are on the crystal's structure and ground state.", "r²SCAN can choose the wrong magnetic order, or give one to a crystal that really has none."], "caution": "The crystal's structure or ground state is in some doubt; see the notes after the results.", "structure": {"cell": {"a": 4.838, "b": 5.284, "c": 6.295, "alpha": 71.94, "beta": 87.13, "gamma": 68.82}, "sites": [["Cu", "1a", 0, 0, 0], ["Cu", "1a", 0.2766, 0.2213, 0.3136], ["Mg", "1a", 0.5619, 0.4709, 0.6246], ["P", "1a", 0.6386, 0.5678, 0.0946], ["P", "1a", 0.9191, 0.8675, 0.5409], ["O", "1a", 0.0443, -0.0048, 0.3145], ["O", "1a", 0.1273, 0.5664, 0.6561], ["O", "1a", 0.429, 0.8691, 0.9736], ["O", "1a", 0.5128, 0.4417, 0.3176], ["O", "1a", 0.6097, 0.8648, 0.4896], ["O", "1a", 0.6656, 0.3703, 0.9507], ["O", "1a", 0.8892, 0.0694, 0.6819], ["O", "1a", 0.9461, 0.5703, 0.1473]], "relaxed_in": "r²SCAN", "starting_structure": "a calculated one from the Materials Project"}, "values": {"conductivity_W_per_m_K": 5.9, "conductivity_by_axis_W_per_m_K": {"a": 7.1, "b": 4.9, "c": 6.1}, "principal_conductivities_W_per_m_K": [4.2, 6.1, 7.5], "isotopically_pure_conductivity_W_per_m_K": 6.0, "conductivity_in_100_nm_grains_W_per_m_K": 3.9, "conductivity_by_axis_within_one_100_nm_grain_W_per_m_K": {"a": 4.6, "b": 3.2, "c": 4.1}, "frequency_below_which_heat_is_carried_in_100_nm_grains_cm-1": {"50%": 82, "90%": 212}, "percent_of_heat_by_the_lowest_three_branches_in_100_nm_grains": 67, "lattice_thermal_diffusivity_mm2_per_s": 2.4, "isochoric_heat_capacity_MJ_per_m3_K": 2.52, "heat_carriers": {"median_free_path_nm": 47, "median_speed_km_per_s": 3.1, "median_lifetime_ps": 12, "percent_of_heat_capacity_that_carries_half_the_heat": 0.64}, "frequency_below_which_heat_is_carried_cm-1": {"50%": 62, "90%": 175}, "percent_of_heat_by_frequency_cm-1": {"0 to 25": 6, "25 to 50": 32, "50 to 75": 23, "75 to 100": 11, "100 to 125": 8, "125 to 150": 6, "150 to 175": 4, "175 to 200": 2, "200 to 225": 2, "225 to 250": 1, "over 250": 4}, "percent_of_heat_by_branch": {"1": 27, "2": 34, "3": 17, "4": 4, "5": 4, "6": 3, "7 to 39": 11}, "modes_that_carry_the_most_heat": [{"branch": 2, "at": "q = (0, 0, 1/7)", "equivalent_wavevectors": 2, "frequency_cm-1": 30, "speed_km_per_s": 4.4, "lifetime_ps": 56, "percent_of_heat": 3.1}, {"branch": 1, "at": "q = (0, 1/9, 0)", "equivalent_wavevectors": 2, "frequency_cm-1": 26, "speed_km_per_s": 3.3, "lifetime_ps": 91, "percent_of_heat": 2.6}, {"branch": 2, "at": "q = (1/11, 0, 0)", "equivalent_wavevectors": 2, "frequency_cm-1": 27, "speed_km_per_s": 3.9, "lifetime_ps": 66, "percent_of_heat": 2.3}, {"branch": 1, "at": "q = (0, 0, 1/7)", "equivalent_wavevectors": 2, "frequency_cm-1": 24, "speed_km_per_s": 3.1, "lifetime_ps": 81, "percent_of_heat": 2.3}, {"branch": 1, "at": "q = (1/11, 0, 0)", "equivalent_wavevectors": 2, "frequency_cm-1": 21, "speed_km_per_s": 3.4, "lifetime_ps": 84, "percent_of_heat": 2.2}, {"branch": 2, "at": "q = (1/11, 1/9, 0)", "equivalent_wavevectors": 2, "frequency_cm-1": 25, "speed_km_per_s": 3.0, "lifetime_ps": 77, "percent_of_heat": 1.9}, {"branch": 3, "at": "q = (1/11, 0, 0)", "equivalent_wavevectors": 2, "frequency_cm-1": 50, "speed_km_per_s": 7.3, "lifetime_ps": 15, "percent_of_heat": 1.9}, {"branch": 3, "at": "q = (0, 0, 1/7)", "equivalent_wavevectors": 2, "frequency_cm-1": 55, "speed_km_per_s": 6.7, "lifetime_ps": 13, "percent_of_heat": 1.7}], "heat_capacity_weighted_anharmonic_linewidth_percent_of_frequency": 1.8, "cubic_forces_at_classical_thermal_displacements_percent_of_harmonic": 14, "four_phonon_percent_of_heat_carrying_phonons_scattering": 11, "tunnelling_percent_of_conductivity": 5}, "ground_state": {"method": "r²SCAN", "program": "dft", "energy_above_hull_meV_per_atom": 4, "magnetic_order": "antiferromagnetic"}, "notes_on_the_results": {"notes": ["The direction of the lowest principal value lies 29° from the normal to a and c.", "The conductivity would be 13% higher without four-phonon scattering, and unchanged in the relaxation-time approximation.", "Our own correction for the longest sound waves, which phono3py's mesh samples poorly, gives 15% of the conductivity.", "The grains' walls are taken to scatter every phonon. The conductivity in grains includes 0.28 W/(m K) of tunnelling, which was calculated again with the walls' scattering added to the modes' widths. The values by axis within one grain include tunnelling.", "Tunnelling isn't calculated again for the mean values without four-phonon scattering and with one isotope of each element, but is held at 0.28 W/(m K).", "By the fitted force constants, the lowest optical mode at Γ is 94 cm⁻¹, with 74% of its kinetic energy on Cu (63% on Cu1 and 12% on Cu2) and 20% on O; and the lowest mode of the waves that double the cell, at q = (0, 0, 1/2), is 67 cm⁻¹, with 48% of its kinetic energy on Cu (24% on Cu1 and 24% on Cu2), 31% on O and 15% on P. A mode can be low because its atoms are heavy, so these shares needn't show which atom is held most loosely.", "A separate calculation of its harmonic spectrum, by frozen waves, found no imaginary mode at its own wavevectors.", "The remaining notes are on the crystal's structure and ground state.", "Learned potentials relaxed some other structures of this formula and put them higher, and DFT didn't calculate them, so one may still be lower.", "Without a U, the gap in r²SCAN of a compound with moments on an open d shell can be several times too narrow."]}, "run_times": {"this_property": ["Drawing of randomly displaced supercells: 5 s on 4 vCPUs (AMD EPYC).", "r²SCAN single point, 146 runs (spin-polarised): from 19 s (78 atoms, 6 k-points) to 93 s (130 atoms, 12 k-points) on 16 vCPUs (AMD EPYC), summing to 1.8 h.", "PBEsol+U single point, 3 runs (26 atoms, spin-polarised): from 13 s (36 k-points) to 40 s (150 k-points) on 16 vCPUs (AMD EPYC), summing to 67 s.", "PBEsol+U search for the lowest filling of the orbitals (26 atoms, 12 k-points, spin-polarised, light settings): 20 s on 4 vCPUs (AMD EPYC).", "PBEsol+U relaxation (26 atoms, 36 k-points, spin-polarised, 7 steps): 29 s on 16 vCPUs (AMD EPYC).", "PBEsol+U single point with band energies, 2 runs (26 atoms, 150 k-points, spin-polarised): 48 s (bands at 46 k-points) and 84 s (bands at 156 k-points) on 16 vCPUs (AMD EPYC).", "PBEsol+U DFPT permittivity and Born charges with their ground state (26 atoms, 60 k-points, further k-points of its own for the field's response, spin-polarised): 84 s on 16 vCPUs (AMD EPYC).", "phono3py and FourPhonon, phonon Boltzmann transport with three-phonon scattering and randomly sampled four-phonon processes, after a fit of force constants to given forces (13 atoms, 693 three-phonon q-points): 22 min on 16 vCPUs (Intel Xeon).", "Together these used 37 vCPU-hours."]}}